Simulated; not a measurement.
{"formula": "KLiP2O6", "space_group": "C2/c", "property": "electric field gradients and quadrupole couplings", "method": {"name": "r²SCAN", "program": "dft", "known_error": "In our tests on 74 crystals, 83 quadrupole couplings of various elements lay typically 10% from the measured ones, and within 25% four times in five, though small ones can be far off."}, "notes": ["The gradients are for atoms at rest. Vzz is the tensor's principal value of largest size. A coupling is the size of eQVzz/h, for the isotope's tabulated quadrupole moment Q (Stone, IAEA, INDC(NDS)-0833, 2021). A site's number counts its element's sites in the structure's order.", "The remaining notes are on the crystal's structure and ground state.", "The gap in r²SCAN is typically 20 to 30% too narrow, by our tests."], "caution": "Some of these results are doubtful; see the notes after them.", "structure": {"cell": {"a": 13.705, "b": 13.814, "c": 11.844, "beta": 90.34}, "sites": [["K", "8f", 0.1272, 0.1254, 0.4707], ["K", "8f", 0.1539, 0.3764, 0.0428], ["Li", "8f", 0.0688, 0.1868, 0.9338], ["Li", "8f", 0.1929, 0.4202, 0.3725], ["P", "4e", 0, 0.4788, 0.25], ["P", "4e", 0, 0.9639, 0.25], ["P", "8f", 0.0799, 0.3692, 0.5992], ["P", "8f", 0.1499, 0.0967, 0.1639], ["P", "8f", 0.2082, 0.2595, 0.7496], ["O", "8f", 0.0021, 0.0877, 0.6403], ["O", "8f", 0.0032, 0.4497, 0.6421], ["O", "8f", 0.0208, 0.2936, 0.5415], ["O", "8f", 0.0812, 0.1501, 0.0892], ["O", "8f", 0.0914, 0.0367, 0.2587], ["O", "8f", 0.0941, 0.426, 0.2586], ["O", "8f", 0.1194, 0.3308, 0.7193], ["O", "8f", 0.1605, 0.4167, 0.5359], ["O", "8f", 0.1918, 0.2277, 0.8684], ["O", "8f", 0.1985, 0.1701, 0.2543], ["O", "8f", 0.2259, 0.0347, 0.1115], ["O", "8f", 0.2227, 0.1887, 0.6571]], "relaxed_in": "r²SCAN", "starting_structure": "a measured one from the Crystallography Open Database"}, "values": {"sites": {"K1": {"Vzz_1e21_V_per_m2": 1.85, "asymmetry": 0.88, "isotope": "39K", "quadrupole_coupling_size_MHz": 2.7, "highest_NQR_line_MHz": 1.52}, "K2": {"Vzz_1e21_V_per_m2": -0.71, "asymmetry": 0.77, "isotope": "39K", "quadrupole_coupling_size_MHz": 1.03, "highest_NQR_line_MHz": 0.565}, "Li1": {"Vzz_1e21_V_per_m2": -0.022, "asymmetry": 0.25, "Vzz_axis": "at 43° to its shortest bond (to O)", "isotope": "7Li", "quadrupole_coupling_size_MHz": 0.021, "highest_NQR_line_MHz": 0.011}, "Li2": {"Vzz_1e21_V_per_m2": -0.048, "asymmetry": 0.63, "Vzz_axis": "at 28° to its shortest bond (to O)", "isotope": "7Li", "quadrupole_coupling_size_MHz": 0.047, "highest_NQR_line_MHz": 0.025}, "P1": {"Vzz_1e21_V_per_m2": -8.75, "asymmetry": 0.56}, "P2": {"Vzz_1e21_V_per_m2": -8.4, "asymmetry": 0.55}, "P3": {"Vzz_1e21_V_per_m2": -7.9, "asymmetry": 0.56}, "P4": {"Vzz_1e21_V_per_m2": -7.97, "asymmetry": 0.43}, "P5": {"Vzz_1e21_V_per_m2": -8.03, "asymmetry": 0.56}, "O1": {"Vzz_1e21_V_per_m2": 7.94, "asymmetry": 0.1, "isotope": "17O", "quadrupole_coupling_size_MHz": 4.92, "highest_NQR_line_MHz": 1.47}, "O2": {"Vzz_1e21_V_per_m2": 13.4, "asymmetry": 0.44, "isotope": "17O", "quadrupole_coupling_size_MHz": 8.27, "highest_NQR_line_MHz": 2.4}, "O3": {"Vzz_1e21_V_per_m2": 7.95, "asymmetry": 0.23, "isotope": "17O", "quadrupole_coupling_size_MHz": 4.92, "highest_NQR_line_MHz": 1.46}, "O4": {"Vzz_1e21_V_per_m2": 7.8, "asymmetry": 0.32, "isotope": "17O", "quadrupole_coupling_size_MHz": 4.83, "highest_NQR_line_MHz": 1.42}, "O5": {"Vzz_1e21_V_per_m2": 13.1, "asymmetry": 0.45, "isotope": "17O", "quadrupole_coupling_size_MHz": 8.08, "highest_NQR_line_MHz": 2.34}, "O6": {"Vzz_1e21_V_per_m2": 7.97, "asymmetry": 0.16, "isotope": "17O", "quadrupole_coupling_size_MHz": 4.93, "highest_NQR_line_MHz": 1.47}, "O7": {"Vzz_1e21_V_per_m2": 13.2, "asymmetry": 0.42, "isotope": "17O", "quadrupole_coupling_size_MHz": 8.19, "highest_NQR_line_MHz": 2.38}, "O8": {"Vzz_1e21_V_per_m2": 7.83, "asymmetry": 0.18, "isotope": "17O", "quadrupole_coupling_size_MHz": 4.84, "highest_NQR_line_MHz": 1.44}, "O9": {"Vzz_1e21_V_per_m2": 8.07, "asymmetry": 0.06, "isotope": "17O", "quadrupole_coupling_size_MHz": 4.99, "highest_NQR_line_MHz": 1.5}, "O10": {"Vzz_1e21_V_per_m2": 13.2, "asymmetry": 0.41, "isotope": "17O", "quadrupole_coupling_size_MHz": 8.2, "highest_NQR_line_MHz": 2.38}, "O11": {"Vzz_1e21_V_per_m2": 7.86, "asymmetry": 0.27, "isotope": "17O", "quadrupole_coupling_size_MHz": 4.86, "highest_NQR_line_MHz": 1.44}, "O12": {"Vzz_1e21_V_per_m2": 8.06, "asymmetry": 0.09, "isotope": "17O", "quadrupole_coupling_size_MHz": 4.99, "highest_NQR_line_MHz": 1.49}}}, "ground_state": {"method": "r²SCAN", "program": "dft", "energy_above_hull_meV_per_atom": 0, "magnetic_order": "none"}, "notes_on_the_results": {"notes": ["Where the asymmetry is near 1, Vzz's sign and axis say little."]}, "run_times": {"this_property": ["r²SCAN single point with electric field gradients (80 atoms, 32 k-points): 38 s on 16 vCPUs (Intel Xeon)."]}}